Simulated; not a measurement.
{"formula": "YCuO2", "space_group": "R-3m", "property": "point defect", "of": {"defect": "O vacancy"}, "method": {"name": "DD-RSH-CAM supercell at one k-point, with the atoms held where r²SCAN left them after a search in PBEsol, and corrected for its size", "program": "VASP 6.6.1, with our DFT code for the band gap and the permittivities, and pydefect 0.10.1 for the correction", "known_error": "Seven anion vacancies' levels were 0.2 eV from measured ones on average."}, "notes": ["Charges from +2 to −4 were calculated, in a supercell of 64 atoms whose images lie 9.9 Å apart. There, at one mean-value k-point, away from Γ, VASP relaxed 14 defect structures with PBEsol, and then, with r²SCAN, the best at each charge that the defect held. A relaxation stops, often at its first step in the second functional, once it is predicted to gain under 4 meV more in the first or 8 meV in the second, and that gain is counted. One that runs out of steps may have up to 50 meV left. The size correction (after Kumagai and Oba) uses a static permittivity of 7.7 to 11.7 by axis.", "Only the nearest neighbours are listed, so longer bonds may be left out.", "The remaining notes are on the crystal's structure and ground state.", "r²SCAN binds monovalent Cu in oxides too weakly against divalent Cu and the metal, by about 0.1 eV for each Cu atom in our test against measurement. So it makes Cu₂O unstable against CuO and Cu, though the real one is stable.", "r²SCAN puts Cu's and Ag's filled d levels too high, so such a compound's gap is typically 0.8 to 1.5 eV too narrow, and can close."], "caution": "Some of these results are doubtful; see the notes after them.", "values": {"host_band_gap_eV": 4.99, "stable_charges": [2, 1, 0], "further_charges_may_be_stable": true, "transition_levels": [{"charges": "+2/+1", "above_valence_band_eV": 1.4, "below_conduction_band_eV": 3.59}, {"charges": "+1/0", "above_valence_band_eV": 1.85, "below_conduction_band_eV": 3.14}]}, "structure": {"cell": {"a": 3.533, "c": 17}, "sites": [["Y", "3a", 0, 0, 0], ["Cu", "3b", 0, 0, 0.5], ["O", "6c", 0, 0, 0.3936]], "relaxed_in": "r²SCAN", "starting_structure": "a calculated one from the Materials Project"}, "ground_state": {"method": "r²SCAN", "program": "our DFT code", "energy_above_hull_meV_per_atom": 21, "magnetic_order": "none"}, "notes_on_the_results": {"notes": ["VASP then ran DD-RSH-CAM on seven of the defect's structures and on the perfect cell, with the atoms held. Those are the states that were stable in r²SCAN or might become so, and the hybrid hasn't tested any other charge. The valence-band top is the perfect cell's highest level, moved by r²SCAN's step from its k-point to the true top, and the gap of 5.0 eV is DD-RSH-CAM's by our DFT code. DD-RSH-CAM's share of exact exchange falls from 100% at short range to 22% at long range, which is the inverse of the crystal's electronic permittivity, and is half way between at 0.4 Å. In our tests DD-RSH-CAM gives Cu₂O its measured gap, but makes those of CuCl, CuBr and CuI 0.5 to 0.8 eV too wide.", "The study in r²SCAN has these doubts. A charge more negative than −2 would be unusual for this defect, and isn't counted. Whether a charge more negative than 0 is stable isn't known, since that turns on an energy that this method can't give. The hybrid ran only on its structures, so a level beside a charge of −4 isn't settled here either.", "As the Fermi level rises through the gap, the defect's charge seems to go from +2 to +1, then 0, then −4. (+2/+1) lies 1.40 eV above the valence-band top and 3.59 eV below the conduction-band bottom. (+1/0) lies 1.85 eV above the valence-band top and 3.14 eV below the conduction-band bottom. (0/−4) isn't settled, and came out 4.36 eV above the valence-band top and 0.63 eV below the conduction-band bottom. It takes more than one electron at once (negative U), and there the charge −1 lies 0.26 eV higher, −2 lies 0.08 eV higher and −3 lies 0.38 eV higher.", "Counting from the valence-band top, the study from r²SCAN's energies, in HSE06's gap of 3.9 eV, has (+2/+1) at 1.01 eV; (+1/0) at 1.39 eV; (0/−4) at 3.25 eV. That puts (+2/+1) 2.91 eV, (+1/0) 2.52 eV and (0/−4) 0.66 eV below HSE06's conduction-band bottom. Not all of that study's levels are settled.", "At a charge of +2, one Cu atom nearby moves 1.3 Å, and then has 1 O at 1.85 Å. At a charge of +1, with one unpaired electron and 53% of the atoms' spin on two Cu, its nearest Cu (at first 1.81 Å away) moves about 0.1 Å outwards. At a charge of 0, its nearest Cu (at first 1.81 Å away) moves about 0.3 Å inwards. At a charge of −4, one Cu atom nearby moves 1.0 Å towards the site, and then has 2 O at 2.07 to 2.10 Å and 2 Cu at 2.49 to 2.52 Å, while 5 other Cu atoms move 1.0 Å towards the site.", "At a charge of +2, DD-RSH-CAM leaves a force of 0.8 eV/Å, net of any in the perfect cell, on an atom, so that state might gain up to some tenths of an eV by relaxing.", "At a charge of −4 the defect has more electrons than its kind usually holds. The extra electrons may be trapped on the host's atoms beside it, and no run shows whether they would be lower if trapped far away.", "Another form of this crystal is 1 meV per atom lower, so this one may be unstable to a distortion that this supercell can't hold."]}, "run_times": {"this_property": ["Our DFT code, r²SCAN DFPT permittivity and Born charges with their ground state (4 atoms, 256 k-points, further k-points of its own for the field's response): 34 s on 4 vCPUs (AMD EPYC 7R43).", "Our DFT code, RPA@r²SCAN dielectric matrix at one q-point with its ground state (4 atoms, 16 k-points, 550 empty bands, 150 eV screening cutoff): 4 s on 4 vCPUs (AMD EPYC).", "Our DFT code, DD-RSH-CAM single point (4 atoms, 196 k-points): 12 s on 16 vCPUs (AMD EPYC).", "Our DFT code, DD-RSH-CAM's screened stand-in single point with band energies (4 atoms, 196 k-points, bands at 3 k-points): 25 s on 16 vCPUs (AMD EPYC).", "Our DFT code, r²SCAN single point (4 atoms, 196 k-points): 4 s on 4 vCPUs (AMD EPYC).", "Our DFT code, HSE06 single point with band energies, 2 runs (4 atoms, 196 k-points): 15 s (bands at 1 k-point) and 17 s (bands at 3 k-points) on 16 vCPUs (AMD EPYC).", "Our DFT code, r²SCAN single point with band energies (4 atoms, 320 k-points, bands at 4 k-points): 4 s on 4 vCPUs (AMD EPYC).", "Our DFT code, r²SCAN DFPT Γ-point phonons, permittivity and Born charges with their ground state (4 atoms, 256 k-points, further k-points of its own for the field's response): 19 s on 4 vCPUs (AMD EPYC).", "pydefect, finite-size charge corrections, 24 runs: 2 to 3 s each on 4 vCPUs (AMD EPYC), summing to 69 s.", "Its runs, timed or not, include those on the perfect crystal, and the semilocal search for the defect's structures."]}}